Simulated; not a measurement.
{"material": "In₀.₁₂₅Ga₀.₈₇₅As/MgS on GaAs(110)", "family": "junctions between semiconductors of different families", "design": {"substrate": "GaAs", "face": "110", "first": "In0.125Ga0.875As", "second": "MgS"}, "junction": "In₀.₁₂₅Ga₀.₈₇₅As/MgS on GaAs(110)", "substrate": "GaAs", "face": "110", "method": "VASP. Each layer is strained to the substrate's lattice and relaxed in r²SCAN+rVV10. Its band edges are HSE06's, plus the shift that spin–orbit coupling gives the valence edge in r²SCAN. A superlattice of the two, relaxed in r²SCAN, lines them up. An alloy's conduction edge is the centre of its lowest unfolded valley. Its valence edge comes from the centre of its cell's three top levels, split again by the standard three-band formula, with its parents' calculated splitting under this strain and the cell's own strength of spin–orbit coupling.", "check_against_measurements": {"summary": "Against 14 measured junctions between families, the barrier for holes missed by 0.38 eV on average and by up to 0.75. Ten have germanium or its tin alloy as one side, six of them from one laboratory, and all ten steps came out too large in size. Only two join a III–V to a II–VI, and both came out about 0.2 eV too small. The other two, with silicon and copper chloride, came out 0.6 eV too small, and silicon-rich layers were left out of these rules after that was seen. Ten were measured on (001), where the offset depends on the interface's make-up, and all were calculated on (110). Barriers for electrons missed by 0.34 on average, their changes were no better than predicting none, and the gaps weren't scored.", "properties": {"barrier for holes": {"bar": "missed, with values 0.38 eV off on average against a bar of 0.34, though its error in a change is 0.17 where predicting no change has 0.49", "least_change_taken_as_resolved": "0.65 eV"}}, "failed": {"barrier for electrons": "an error in a change of 0.34 eV, against a bar of 0.17 and 0.33 for predicting no change"}}, "limits": "The atoms are at rest and the interfaces abrupt. Each layer is taken as coherent and uniform, whether or not it could be grown so. This method's gaps are mostly too small, by up to about 0.3 eV in cubic III–V compounds, 0.5 in cubic II–VI ones and 0.9 in ZnO, so it can close a narrow gap that is really open. Real interfaces between families mix and dope each other, which is left out. Against the centre of the top levels in cells of 256 atoms, in r²SCAN without spin–orbit coupling, an alloy's valence edge was mostly within 0.04 eV, but up to 0.12 too low in alloys of very unlike anions, whose highest, partly localised level lay up to 0.18 above it. The small cell also mixes the valleys, so the conduction edge can lie 0.3 eV above the cell's lowest level, and is then uncertain by about 0.1.", "definition": "A barrier is the step in energy that a carrier meets in passing from the first layer into the second, as the mean of the superlattice's two interfaces. For electrons it is the second layer's conduction edge less the first's, and for holes the first layer's valence edge less the second's.", "barriers_eV": {"HSE06": {"electrons": 0.697, "holes": 2.65}, "HSE06 with spin–orbit coupling": {"electrons": 0.697, "holes": 2.727}}, "alignment_as_calculated": "of type I, with both carriers in the first layer", "first_layer": {"material": "In0.125Ga0.875As", "cell": "one special quasirandom structure of 32 atoms", "unstrained_a_by_Vegards_law_A": 5.705, "mean_strain_in_plane_percent": -0.95, "strain_along_growth_axis_percent": 0.61, "mean_tensile_stress_in_plane_GPa": -1.5, "mean_bond_lengths_A": {"Ga–As": 2.444, "In–As": 2.575}, "band_gap_eV": {"HSE06": 1.206, "HSE06 with spin–orbit coupling": 1.108}, "HSE06_valleys_above_conduction_edge_eV": {"Γ": [0.0], "L": [0.54, 0.55, 0.38, 0.38], "Δ": [0.77, 0.77, 0.66], "X": [0.79, 0.79, 0.67]}, "splitting_of_top_two_valence_bands_from_its_parents_under_this_strain_eV": 0.068, "small_cells_own_highest_level_above_the_valence_edge_eV": -0.001, "structure_before_relaxing": {"cell_A": [[7.992, 0.0, 0.0], [0.0, 11.302, 0.0], [0.0, 0.0, 8.114]], "symbols": ["In", "As", "Ga", "As", "Ga", "As", "In", "As", "Ga", "As", "Ga", "As", "Ga", "As", "Ga", "As", "Ga", "As", "Ga", "As", "Ga", "As", "Ga", "As", "Ga", "As", "Ga", "As", "Ga", "As", "Ga", "As"], "positions_A": [[0.0, 0.0, 1.014], [0.0, 1.413, 3.043], [1.998, 2.826, 3.043], [1.998, 4.238, 1.014], [0.0, 0.0, 5.071], [0.0, 1.413, 7.1], [1.998, 2.826, 7.1], [1.998, 4.238, 5.071], [0.0, 5.651, 1.014], [0.0, 7.064, 3.043], [1.998, 8.476, 3.043], [1.998, 9.889, 1.014], [0.0, 5.651, 5.071], [0.0, 7.064, 7.1], [1.998, 8.476, 7.1], [1.998, 9.889, 5.071], [3.996, 0.0, 1.014], [3.996, 1.413, 3.043], [5.994, 2.826, 3.043], [5.994, 4.238, 1.014], [3.996, 0.0, 5.071], [3.996, 1.413, 7.1], [5.994, 2.826, 7.1], [5.994, 4.238, 5.071], [3.996, 5.651, 1.014], [3.996, 7.064, 3.043], [5.994, 8.476, 3.043], [5.994, 9.889, 1.014], [3.996, 5.651, 5.071], [3.996, 7.064, 7.1], [5.994, 8.476, 7.1], [5.994, 9.889, 5.071]]}, "structure_after_relaxing": {"cell_A": [[7.992, 0.0, 0.0], [0.0, 11.302, 0.0], [0.0, 0.0, 8.117]], "symbols": ["In", "As", "Ga", "As", "Ga", "As", "In", "As", "Ga", "As", "Ga", "As", "Ga", "As", "Ga", "As", "Ga", "As", "Ga", "As", "Ga", "As", "Ga", "As", "Ga", "As", "Ga", "As", "Ga", "As", "Ga", "As"], "positions_A": [[-0.012, -0.008, 1.033], [0.003, 1.493, 3.138], [2.017, 2.861, 3.064], [1.999, 4.315, 1.109], [-0.014, -0.017, 5.052], [-0.09, 1.408, 7.005], [2.02, 2.861, 7.091], [2.007, 4.34, 4.984], [-0.017, 5.681, 1.031], [-0.013, 7.081, 3.044], [2.013, 8.458, 3.06], [2.085, 9.799, 1.015], [-0.021, 5.684, 5.057], [-0.0, 7.056, 7.102], [2.012, 8.456, 7.086], [1.997, 9.88, 5.072], [4.012, -0.028, 1.034], [3.997, 1.406, 3.045], [5.977, 2.857, 3.061], [5.993, 4.232, 1.013], [4.01, -0.021, 5.058], [4.085, 1.319, 7.107], [5.972, 2.851, 7.085], [5.976, 4.258, 5.074], [4.013, 5.68, 1.033], [4.011, 7.06, 3.058], [5.981, 8.46, 3.057], [5.909, 9.776, 1.022], [4.01, 5.685, 5.059], [3.996, 7.034, 7.091], [5.98, 8.453, 7.083], [5.995, 9.858, 5.057]]}}, "second_layer": {"material": "MgS", "cell": "four atoms", "unstrained_a_by_Vegards_law_A": 5.647, "mean_strain_in_plane_percent": 0.07, "strain_along_growth_axis_percent": -0.15, "mean_tensile_stress_in_plane_GPa": -0.1, "mean_bond_lengths_A": {"Mg–S": 2.445}, "band_gap_eV": {"HSE06": 4.554, "HSE06 with spin–orbit coupling": 4.532}, "HSE06_valleys_above_conduction_edge_eV": {"Γ": [0.0], "X": [0.29, 0.29, 0.29], "Δ": [0.49, 0.49, 0.5], "L": [1.71, 1.71, 1.72, 1.72]}, "r2SCAN_splitting_of_top_two_valence_bands_eV": 0.009, "structure_before_relaxing": {"cell_A": [[3.996, 0.0, 0.0], [0.0, 5.651, 0.0], [0.0, 0.0, 3.991]], "symbols": ["Mg", "S", "Mg", "S"], "positions_A": [[0.0, 0.0, 0.998], [0.0, 1.413, 2.994], [1.998, 2.826, 2.994], [1.998, 4.238, 0.998]]}, "structure_after_relaxing": {"cell_A": [[3.996, 0.0, 0.0], [0.0, 5.651, 0.0], [0.0, 0.0, 3.987]], "symbols": ["Mg", "S", "Mg", "S"], "positions_A": [[-0.0, -0.001, 0.997], [0.0, 1.414, 2.99], [1.998, 2.824, 2.99], [1.998, 4.239, 0.997]]}}, "superlattice_before_relaxing": {"cell_A": [[7.992, 0.0, 0.0], [0.0, 11.302, 0.0], [0.0, 0.0, 32.182]], "symbols": ["In", "As", "Ga", "As", "Ga", "As", "In", "As", "Ga", "As", "Ga", "As", "Ga", "As", "Ga", "As", "Ga", "As", "Ga", "As", "Ga", "As", "Ga", "As", "Ga", "As", "Ga", "As", "Ga", "As", "Ga", "As", "In", "As", "Ga", "As", "Ga", "As", "In", "As", "Ga", "As", "Ga", "As", "Ga", "As", "Ga", "As", "Ga", "As", "Ga", "As", "Ga", "As", "Ga", "As", "Ga", "As", "Ga", "As", "Ga", "As", "Ga", "As", "Mg", "S", "Mg", "S", "Mg", "S", "Mg", "S", "Mg", "S", "Mg", "S", "Mg", "S", "Mg", "S", "Mg", "S", "Mg", "S", "Mg", "S", "Mg", "S", "Mg", "S", "Mg", "S", "Mg", "S", "Mg", "S", "Mg", "S", "Mg", "S", "Mg", "S", "Mg", "S", "Mg", "S", "Mg", "S", "Mg", "S", "Mg", "S", "Mg", "S", "Mg", "S", "Mg", "S", "Mg", "S", "Mg", "S", "Mg", "S", "Mg", "S", "Mg", "S"], "positions_A": [[7.98, 11.294, 1.033], [0.003, 1.493, 3.138], [2.017, 2.861, 3.064], [1.999, 4.315, 1.109], [7.978, 11.285, 5.052], [7.901, 1.408, 7.005], [2.02, 2.861, 7.091], [2.007, 4.34, 4.984], [7.974, 5.681, 1.031], [7.978, 7.081, 3.044], [2.013, 8.458, 3.06], [2.085, 9.799, 1.015], [7.971, 5.684, 5.057], [7.991, 7.056, 7.102], [2.012, 8.456, 7.086], [1.997, 9.88, 5.072], [4.012, 11.274, 1.034], [3.997, 1.406, 3.045], [5.977, 2.857, 3.061], [5.993, 4.232, 1.013], [4.01, 11.281, 5.058], [4.085, 1.319, 7.107], [5.972, 2.851, 7.085], [5.976, 4.258, 5.074], [4.013, 5.68, 1.033], [4.011, 7.06, 3.058], [5.981, 8.46, 3.057], [5.909, 9.776, 1.022], [4.01, 5.685, 5.059], [3.996, 7.034, 7.091], [5.98, 8.453, 7.083], [5.995, 9.858, 5.057], [7.98, 11.294, 9.151], [0.003, 1.493, 11.255], [2.017, 2.861, 11.181], [1.999, 4.315, 9.227], [7.978, 11.285, 13.169], [7.901, 1.408, 15.122], [2.02, 2.861, 15.208], [2.007, 4.34, 13.101], [7.974, 5.681, 9.149], [7.978, 7.081, 11.162], [2.013, 8.458, 11.177], [2.085, 9.799, 9.132], [7.971, 5.684, 13.175], [7.991, 7.056, 15.22], [2.012, 8.456, 15.203], [1.997, 9.88, 13.189], [4.012, 11.274, 9.151], [3.997, 1.406, 11.162], [5.977, 2.857, 11.178], [5.993, 4.232, 9.131], [4.01, 11.281, 13.175], [4.085, 1.319, 15.224], [5.972, 2.851, 15.202], [5.976, 4.258, 13.191], [4.013, 5.68, 9.15], [4.011, 7.06, 11.175], [5.981, 8.46, 11.175], [5.909, 9.776, 9.139], [4.01, 5.685, 13.176], [3.996, 7.034, 15.208], [5.98, 8.453, 15.2], [5.995, 9.858, 13.174], [0.0, 11.301, 17.231], [0.0, 1.414, 19.225], [1.998, 2.824, 19.225], [1.998, 4.239, 17.231], [0.0, 11.301, 21.218], [0.0, 1.414, 23.212], [1.998, 2.824, 23.212], [1.998, 4.239, 21.218], [0.0, 11.301, 25.205], [0.0, 1.414, 27.199], [1.998, 2.824, 27.199], [1.998, 4.239, 25.205], [0.0, 11.301, 29.192], [0.0, 1.414, 31.186], [1.998, 2.824, 31.186], [1.998, 4.239, 29.192], [0.0, 5.65, 17.231], [0.0, 7.065, 19.225], [1.998, 8.475, 19.225], [1.998, 9.89, 17.231], [0.0, 5.65, 21.218], [0.0, 7.065, 23.212], [1.998, 8.475, 23.212], [1.998, 9.89, 21.218], [0.0, 5.65, 25.205], [0.0, 7.065, 27.199], [1.998, 8.475, 27.199], [1.998, 9.89, 25.205], [0.0, 5.65, 29.192], [0.0, 7.065, 31.186], [1.998, 8.475, 31.186], [1.998, 9.89, 29.192], [3.996, 11.301, 17.231], [3.996, 1.414, 19.225], [5.994, 2.824, 19.225], [5.994, 4.239, 17.231], [3.996, 11.301, 21.218], [3.996, 1.414, 23.212], [5.994, 2.824, 23.212], [5.994, 4.239, 21.218], [3.996, 11.301, 25.205], [3.996, 1.414, 27.199], [5.994, 2.824, 27.199], [5.994, 4.239, 25.205], [3.996, 11.301, 29.192], [3.996, 1.414, 31.186], [5.994, 2.824, 31.186], [5.994, 4.239, 29.192], [3.996, 5.65, 17.231], [3.996, 7.065, 19.225], [5.994, 8.475, 19.225], [5.994, 9.89, 17.231], [3.996, 5.65, 21.218], [3.996, 7.065, 23.212], [5.994, 8.475, 23.212], [5.994, 9.89, 21.218], [3.996, 5.65, 25.205], [3.996, 7.065, 27.199], [5.994, 8.475, 27.199], [5.994, 9.89, 25.205], [3.996, 5.65, 29.192], [3.996, 7.065, 31.186], [5.994, 8.475, 31.186], [5.994, 9.89, 29.192]]}, "superlattice_after_relaxing": {"cell_A": [[7.992, 0.0, 0.0], [0.0, 11.302, 0.0], [0.0, 0.0, 32.182]], "symbols": ["In", "As", "Ga", "As", "Ga", "As", "In", "As", "Ga", "As", "Ga", "As", "Ga", "As", "Ga", "As", "Ga", "As", "Ga", "As", "Ga", "As", "Ga", "As", "Ga", "As", "Ga", "As", "Ga", "As", "Ga", "As", "In", "As", "Ga", "As", "Ga", "As", "In", "As", "Ga", "As", "Ga", "As", "Ga", "As", "Ga", "As", "Ga", "As", "Ga", "As", "Ga", "As", "Ga", "As", "Ga", "As", "Ga", "As", "Ga", "As", "Ga", "As", "Mg", "S", "Mg", "S", "Mg", "S", "Mg", "S", "Mg", "S", "Mg", "S", "Mg", "S", "Mg", "S", "Mg", "S", "Mg", "S", "Mg", "S", "Mg", "S", "Mg", "S", "Mg", "S", "Mg", "S", "Mg", "S", "Mg", "S", "Mg", "S", "Mg", "S", "Mg", "S", "Mg", "S", "Mg", "S", "Mg", "S", "Mg", "S", "Mg", "S", "Mg", "S", "Mg", "S", "Mg", "S", "Mg", "S", "Mg", "S", "Mg", "S", "Mg", "S"], "positions_A": [[7.994, 11.381, 1.088], [-0.0, 1.657, 3.134], [2.012, 3.034, 3.045], [1.996, 4.323, 0.985], [7.972, 11.437, 5.05], [7.897, 1.562, 7.006], [2.017, 3.017, 7.087], [2.005, 4.501, 4.977], [7.993, 5.706, 1.114], [7.985, 7.241, 3.026], [2.011, 8.638, 3.078], [2.096, 9.904, 1.009], [7.97, 5.848, 5.05], [7.991, 7.218, 7.094], [2.01, 8.618, 7.104], [1.995, 10.037, 5.096], [3.994, 11.376, 1.126], [3.994, 1.581, 3.063], [5.977, 3.03, 3.097], [5.994, 4.323, 1.032], [4.01, 11.431, 5.057], [4.084, 1.478, 7.097], [5.971, 3.006, 7.104], [5.976, 4.421, 5.105], [3.993, 5.699, 1.109], [4.002, 7.219, 3.035], [5.981, 8.636, 3.036], [5.896, 9.916, 0.985], [4.009, 5.85, 5.049], [3.993, 7.195, 7.087], [5.979, 8.612, 7.092], [5.992, 10.002, 5.062], [7.98, 11.457, 9.164], [0.004, 1.66, 11.27], [2.019, 3.029, 11.196], [1.996, 4.47, 9.229], [7.98, 11.475, 13.203], [7.89, 1.418, 15.276], [1.994, 2.887, 15.156], [2.006, 4.498, 13.138], [7.975, 5.838, 9.131], [7.981, 7.239, 11.136], [2.016, 8.615, 11.183], [2.086, 9.962, 9.145], [7.977, 5.861, 13.151], [7.993, 7.169, 15.205], [1.997, 8.556, 15.112], [1.997, 10.064, 13.178], [4.011, 11.436, 9.137], [3.997, 1.574, 11.136], [5.977, 3.022, 11.187], [5.993, 4.392, 9.141], [4.009, 11.469, 13.149], [4.094, 1.419, 15.224], [5.995, 2.889, 15.118], [5.989, 4.42, 13.205], [4.01, 5.834, 9.139], [4.011, 7.206, 11.167], [5.98, 8.618, 11.182], [5.908, 9.938, 9.147], [4.014, 5.861, 13.19], [3.996, 7.181, 15.225], [5.996, 8.551, 15.115], [5.996, 10.044, 13.167], [-0.017, 11.147, 17.286], [0.001, 1.268, 19.264], [2.0, 2.667, 19.254], [1.999, 4.205, 17.354], [0.002, 11.149, 21.24], [0.0, 1.269, 23.217], [2.0, 2.672, 23.221], [2.0, 4.089, 21.239], [0.0, 11.145, 25.194], [0.0, 1.259, 27.176], [2.0, 2.663, 27.171], [2.0, 4.096, 25.199], [-0.0, 11.137, 29.16], [-0.002, 1.374, 31.057], [2.014, 2.739, 31.134], [2.003, 4.11, 29.126], [-0.017, 5.576, 17.25], [-0.005, 6.931, 19.275], [1.999, 8.317, 19.201], [1.999, 9.755, 17.194], [0.0, 5.492, 21.243], [-0.0, 6.916, 23.227], [2.0, 8.324, 23.192], [2.0, 9.741, 21.196], [-0.0, 5.502, 25.221], [-0.0, 6.917, 27.218], [1.997, 8.326, 27.175], [2.0, 9.74, 25.185], [-0.001, 5.493, 29.213], [-0.002, 6.926, 31.225], [2.014, 8.328, 31.164], [1.999, 9.735, 29.166], [4.013, 11.155, 17.256], [3.997, 1.263, 19.251], [5.994, 2.668, 19.18], [5.992, 4.121, 17.179], [3.996, 11.153, 21.24], [3.998, 1.264, 23.231], [5.994, 2.677, 23.19], [5.994, 4.082, 21.185], [3.997, 11.15, 25.224], [3.997, 1.252, 27.23], [5.993, 2.666, 27.17], [5.993, 4.09, 25.185], [3.997, 11.139, 29.236], [3.995, 1.29, 31.236], [5.976, 2.744, 31.161], [5.988, 4.105, 29.138], [4.013, 5.576, 17.258], [4.002, 6.932, 19.28], [5.994, 8.318, 19.231], [5.994, 9.718, 17.215], [3.998, 5.491, 21.243], [3.998, 6.917, 23.223], [5.994, 8.325, 23.2], [5.994, 9.748, 21.212], [3.998, 5.502, 25.214], [3.997, 6.925, 27.202], [5.995, 8.325, 27.174], [5.994, 9.741, 25.188], [3.997, 5.495, 29.183], [3.997, 6.891, 31.204], [5.977, 8.329, 31.153], [5.993, 9.736, 29.159]]}, "run_times": ["r²SCAN+rVV10 relaxation of a strained layer in VASP, 2 runs (4 to 32 atoms): 64 to 1,317 s each on 16 vCPUs (AMD EPYC, Intel Xeon).", "r²SCAN and HSE06 levels of a strained layer in VASP, 2 runs (4 to 32 atoms): 69 to 2,200 s each on 16 vCPUs (AMD EPYC, Intel Xeon).", "r²SCAN levels of a strained layer, without and with spin–orbit coupling, in VASP, 2 runs (4 to 32 atoms): 46 to 812 s each on 16 vCPUs (AMD EPYC).", "r²SCAN relaxation of the superlattice in VASP (128 atoms): 4,486 s on 60 vCPUs (AMD EPYC)."]}